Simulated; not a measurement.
{"formula": "Mn3Ni20P6", "space_group": "Fm-3m", "property": "electric field gradients and quadrupole couplings", "method": {"name": "r²SCAN", "program": "our DFT code", "known_error": "In our tests on 74 crystals, none a known magnet or with a U, 83 quadrupole couplings lay typically 10% from the measured ones, but small ones can be far off, and in four salts with nearly degenerate d orbitals Fe's Mössbauer splittings were mostly 1.6 to 3 times too large."}, "notes": ["The gradients are for atoms at rest. Vzz is the tensor's principal value of largest size. A coupling is the size of eQVzz/h, for the isotope's tabulated quadrupole moment Q (Stone, IAEA, INDC(NDS)-0833, 2021). A site's number counts its element's sites in the structure's order.", "The gradients are those of the magnetic state, whose order, uneven filling of the orbitals or slight distortion can give a site a gradient or an asymmetry that the structure's symmetry forbids. Where it makes a site's atoms differ, the largest is given. An NQR line leaves out the hyperfine field of that order, which would split it.", "The remaining notes are on the crystal's structure and ground state.", "r²SCAN can give a metal moments that are too large, or that the real one lacks, and can choose the wrong order."], "caution": "Some of these results are doubtful; see the notes after them.", "values": {"sites": {"Mn1": {"Vzz_1e21_V_per_m2": 0.0}, "Mn2": {"Vzz_1e21_V_per_m2": 0.0}, "Ni1": {"Vzz_1e21_V_per_m2": -2.56, "asymmetry": 0.0, "Vzz_axis": "along ⟨111⟩", "isotope": "61Ni", "quadrupole_coupling_size_MHz": 10.0, "highest_NQR_line_MHz": 5.01}, "Ni2": {"Vzz_1e21_V_per_m2": 4.26, "asymmetry": 0.49, "Vzz_axis": "along ⟨110⟩", "isotope": "61Ni", "quadrupole_coupling_size_MHz": 16.7, "highest_NQR_line_MHz": 8.67}, "P": {"Vzz_1e21_V_per_m2": 1.69, "asymmetry": 0.0}}}, "structure": {"cell": {"a": 10.956}, "sites": [["Mn", "4a", 0, 0, 0], ["Mn", "8c", 0.25, 0.25, 0.25], ["Ni", "32f", 0.3828, 0.3828, 0.3828], ["Ni", "48h", 0, 0.1745, 0.1745], ["P", "24e", 0.2644, 0, 0]], "relaxed_in": "r²SCAN", "starting_structure": "a calculated one from the Materials Project"}, "ground_state": {"method": "r²SCAN", "program": "our DFT code", "energy_above_hull_meV_per_atom": 0, "magnetic_order": "ferromagnetic"}, "notes_on_the_results": {"notes": ["By Löwdin's projections, Ni1's d orbitals hold 8.92 electrons, and dxy + dx²−y² − (dxz + dyz)/2 − dz² is −0.19, with z along the axis of Vzz; Ni2's d orbitals hold 8.94 electrons, and dxy + dx²−y² − (dxz + dyz)/2 − dz² is +0.20, with z along the axis of Vzz. These counts move charge from anions to cations, so they compare only between sites with like neighbours, and to about 0.03 electron. A positive imbalance makes Vzz more positive, but uneven p orbitals, which aren't counted, often outweigh it.", "The gradient at Ni1 and Ni2 is less sure than the known error says. In our repeats of gradients over 0.3 × 10²¹ V/m² that passed our other checks, our DFT code's and VASP's sizes differed by over a quarter at 17 of 48 sites of Ni and 12 of 44 of Ir, against 4% of all others.", "At P, a coarser mesh of k-points may change the gradient by up to a quarter, or by 0.04 × 10²¹ V/m² where it is small."]}, "run_times": {"this_property": ["Our DFT code, r²SCAN single point with electric field gradients, 2 runs (29 atoms, spin-polarised): 35 s (6×6×6 k-mesh) and 53 s (7×7×7 k-mesh) on 16 vCPUs (AMD EPYC).", "Our DFT code, r²SCAN single point (29 atoms, 7×7×7 k-mesh, spin-polarised): 56 s on 16 vCPUs (AMD EPYC).", "Together these used 38 vCPU-minutes."]}}